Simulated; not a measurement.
{"formula": "CuMg2(PO4)2", "space_group": "P-1", "property": "Bader charges", "method": {"name": "r²SCAN+U (U = 3 eV on Cu), with Bader's analysis of the density", "program": "our DFT code", "known_error": "In our tests on over 100 crystals, our DFT code's and VASP's mean charges of an element differed by 0.01 e in the median, and by about 0.3 e at most, in perchlorates, where our DFT code's match a calculation with all the electrons."}, "notes": ["Sites are numbered by element in the order of the structure's list, and are given only where an element's atoms differ by 0.05 e or more.", "A Bader charge is not an oxidation state: in a salt it's usually smaller, and in an alloy it also counts how the atoms share the space.", "Our own script averages the atoms' charges, and gives any maximum of the density on a bond between two like atoms of a non-metal or metalloid to those atoms.", "The remaining notes are on the crystal's structure and ground state.", "In our tests on ten oxides and oxychlorides of divalent Cu, the gap in r²SCAN with a U missed measured ones by 0.4 eV on average, and was from 1.0 too narrow to 0.4 too wide.", "r²SCAN+U can choose the wrong magnetic order, or give one to a crystal that really has none."], "caution": "The crystal's structure or ground state is in some doubt; see the notes after the results.", "values": {"mean_charges_e": {"Cu": 1.28, "Mg": 1.78, "P": 3.88, "O": -1.58}, "charges_of_unlike_sites_e": {"O1": -1.6, "O2": -1.53, "O3": -1.54, "O4": -1.63}, "mean_basin_volumes_Å3": {"Cu": 11.3, "Mg": 5.0, "P": 2.7, "O": 14.6}}, "structure": {"cell": {"a": 4.84, "b": 5.245, "c": 6.419, "alpha": 71.41, "beta": 86.88, "gamma": 68.52}, "sites": [["Cu", "1a", 0, 0, 0], ["Mg", "2i", 0.2851, 0.2458, 0.3084], ["P", "2i", 0.3603, 0.3544, 0.7748], ["O", "2i", 0.149, 0.6616, 0.6629], ["O", "2i", 0.2381, 0.2236, -0.0039], ["O", "2i", 0.3313, 0.6399, 0.1731], ["O", "2i", 0.3982, 0.1591, 0.6317]], "relaxed_in": "r²SCAN+U (U = 3 eV on Cu)", "starting_structure": "a calculated one from the Open Quantum Materials Database"}, "ground_state": {"method": "r²SCAN+U", "program": "our DFT code", "energy_above_hull_meV_per_atom": 0, "magnetic_order": "ferromagnetic", "kind_of_order_is_decided_in_this_method": false}, "notes_on_the_results": {"notes": ["The remaining notes are on the crystal's structure and ground state.", "The magnetic order is undecided, since the lowest states are too close to rank with confidence.", "The gap depends on the order: in r²SCAN+U and on the same k-points, another state, with opposed spins and no net moment, has a gap that is 0.08 eV wider."]}, "run_times": {"this_property": ["Our DFT code, r²SCAN+U single point with Bader charges (13 atoms, 320 k-points, spin-polarised): 42 s on 16 vCPUs (AMD EPYC)."]}}